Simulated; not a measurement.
{"formula": "V3Ge0.75Ga0.25", "space_group": "Pm-3n", "property": "random alloy", "of": {"alloy": "V3Ge1-xGax", "x": 0.25}, "method": {"name": "r²SCAN on a special quasirandom cell of 64 atoms, at 0 K and without the entropy of mixing", "program": "The DFT code, and icet 4.0 for the arrangement", "known_error": "We have no test on such alloys, and in our tests on eight alloys of two metals, the mixing energy missed the measured or fitted one by 17 meV per atom on average, and by 48 in Cu–Au."}, "notes": ["In our tests on metals, r²SCAN made strong magnets' moments 14% too large on average, and gave moments to many that have no magnetic order, which can also shift a mixing energy.", "The cell holds only 4 Ga atoms, so it is a rough stand-in for a random alloy.", "The distances are means over each shared site's 12 nearest atoms."], "caution": "Some of these results are doubtful; see the notes after them.", "values": {"mixing_energy_meV_per_atom": 1.4, "interaction_parameter_eV_per_shared_site": 0.03, "formation_energy_eV_per_atom": -0.349, "net_spin_moment_μB_per_atom": 0.01, "mean_sizes_of_spin_moments_in_atomic_spheres_μB": {"V": 0.72}, "density_g_per_cm3": 6.91, "volume_Å3_per_atom": 13.5, "volume_above_vegards_law_percent": 0.4, "mean_nearest_neighbour_distances_Å": {"V–Ge": 2.66, "V–Ga": 2.67}}, "structure": {"cell": {"a": 4.762}, "sites": [["V", "6c", 0.25, 0, 0.5], [{"Ge": 0.75, "Ga": 0.25}, "2a", 0, 0, 0]], "relaxed_in": "r²SCAN", "starting_structure": "one between the relaxed V3Ge and V3Ga, both begun in the structure of V3Ge, which is a measured one from the Crystallography Open Database"}, "ground_state": {"method": "r²SCAN", "program": "dft", "energy_above_hull_meV_per_atom": 9}, "notes_on_the_results": {"notes": ["Those differ slightly, which adds to the error of any difference between the runs, and can by itself fail a check.", "Among measured and predicted phases the hull is of V3Ge (Pm-3n) and V3Ga (Fm-3m), and lies 8 meV per atom below the end members in this structure, from which the mixing energy is taken.", "The mixing energy takes the end members on the cell's own k-points, and would be 1.4 meV per atom with them on their usual meshes. In our tests on small cells of metals, the k-points left errors of up to 4 meV per atom in the mixing energy.", "The cell's spins were started in the ferromagnetic order that was found for V3Ge. Another cell, which was started in V3Ga's order, gave a mixing energy of 1.4 meV per atom, at x = 0.25. No other start was tried, so a lower state may exist, and a real alloy's spins may be disordered. The mixing energy is taken from each end member's own lowest state, which for V3Ga is antiferromagnetic.", "V3Ge has no spin on some or all of the sites of V, whose spins were started in both directions, which needn't be their own order.", "Of its spins, 24 of the 48 on V ended against the net moment, and 24 of the 48 on V had turned over.", "The structure is the supercell's average, in V3Ge's symmetry, and the atoms lie up to 0.04 Å from its sites. A learned potential took the relaxation's first steps, and DFT finished it.", "The formation energy is relative to bcc V, diamond Ge and α-Ga.", "Another structure of this formula, one from Alexandria in space group Pmmm, lies 5 meV per atom above the crystal, which counts as a tie, and has nearly the same volume."]}, "run_times": {"this_property": ["r²SCAN single point, 11 runs (8 atoms): from 6 s (500 k-points, light settings) to 53 s (500 k-points, spin-polarised, light settings) on 4 vCPUs, summing to 3.7 min.", "r²SCAN single point, 3 runs (16 atoms, spin-polarised, light settings): from 5 s to 16 s (both of those: 250 k-points) on 16 vCPUs, summing to 28 s.", "r²SCAN relaxation (8 atoms, 500 k-points, spin-polarised, 4 steps): 4 s on 16 vCPUs (AMD EPYC).", "r²SCAN single point (16 atoms, 432 k-points, spin-polarised): 31 s on 16 vCPUs (AMD EPYC).", "r²SCAN single point (8 atoms, 500 k-points, spin-polarised, light settings): 2.2 min on 4 vCPUs (AMD EPYC).", "r²SCAN single point with band energies, 2 runs (8 atoms, 864 k-points, bands at 85 k-points, spin-polarised): 9 to 10 s each on 16 vCPUs (AMD EPYC).", "The learned potential PET-OMat, first guess at the structure, which DFT may not use (8 atoms): 8 s on 4 vCPUs (AMD EPYC).", "r²SCAN single point, 13 runs (8 atoms): from 4 s (5×5×5 k-mesh, spin-polarised) to 52 s (1,200 k-points, spin-polarised) on 4 vCPUs (AMD EPYC), summing to 3.2 min.", "r²SCAN single point, 10 runs (spin-polarised): from 8 s (16 atoms, 6×6×6 k-mesh, light settings) to 13 min (64 atoms, 150 k-points) on 16 vCPUs, summing to 27 min.", "r²SCAN relaxation, 8 runs (spin-polarised): from 8 s (8 atoms, 500 k-points, 6 steps) to 48 min (64 atoms, 4×4×4 k-mesh, 5 steps) on 16 vCPUs, summing to 1.8 h.", "r²SCAN single point with band energies (8 atoms, 864 k-points, bands at 213 k-points, spin-polarised): 16 s on 16 vCPUs (AMD EPYC).", "The learned potential PET-OMat, relaxations of the shaken end members, with the choice of their supercell, 2 runs (64 atoms): 48 to 53 s each on 4 vCPUs (AMD EPYC).", "icet and the learned potential PET-OMat, search for a special quasirandom structure, and its relaxation to start DFT from, 2 runs (64 atoms): 21 to 22 s each on 4 vCPUs.", "Together these used 37 vCPU-hours.", "Its runs, timed or not, include those on its pure end members."]}}